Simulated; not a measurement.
{"formula": "CsTmCdTe3", "space_group": "Cmcm", "property": "the gap in a hybrid made for molecules, with unscreened exchange at long range", "method": {"name": "a long-range corrected hybrid, starting from the crystal as relaxed in r²SCAN+rVV10", "program": "dft", "settings": {"hybrid": "LC-wPBE"}, "run_in": "LC-ωPBE", "as_run": ["The DFT code calculated the crystal as relaxed in r²SCAN+rVV10, with no atom moved, in LC-ωPBE, which has no exact exchange at short range and 100% at long range, on PBE."], "in_general": "CAM-B3LYP (Yanai et al., 2004) and LC-ωPBE (Vydrov and Scuseria, 2006) lack a crystal's screening. Spin–orbit coupling and zero-point motion are left out. Allowing for those, in our tests CAM-B3LYP's gaps were 1 to 3 eV too wide in semiconductors and main-group oxides, and LC-ωPBE's 4 to 5, reaching 5 and 7 with partly filled d shells. CAM-B3LYP was within about 1 eV in alkali halides and alkaline-earth fluorides. The DFT code gives the levels and the moments. Our own scripts find the band edges, taking levels between the k-mesh's points from a like hybrid of shorter range.", "caveats": ["The 4f electrons of Tm are held in the core, so these bands lack their levels, some of which may really lie inside a gap.", "Spin–orbit coupling, which is left out, may narrow this gap. In our tests on 257 tellurides, pooled over methods from PBE and r²SCAN to hybrids and G₀W₀, it took 0.2 eV off the gap in the median, and up to 0.6.", "Our PAW files hold the 4f electrons of Tm in the core, as those of a trivalent ion, so its 4f moments and levels are left out unless a method treats that shell by name."]}, "notes": ["The DFT code calculated the crystal as relaxed in r²SCAN+rVV10, with no atom moved, in LC-ωPBE, which has no exact exchange at short range and 100% at long range, on PBE.", "The 4f electrons of Tm are held in the core, so these bands lack their levels, some of which may really lie inside a gap."], "values": {"band_gap_by_LC-ωPBE_in_eV": 6.48}, "structure": {"cell": {"a": 4.453, "b": 16.736, "c": 11.683}, "sites": [["Cs", "4c", 0, 0.2509, 0.25], ["Tm", "4a", 0, 0, 0], ["Cd", "4c", 0, 0.5418, 0.25], ["Te", "4c", 0, 0.9363, 0.25], ["Te", "8f", 0, 0.3766, 0.5427]], "relaxed_in": "r²SCAN+rVV10", "starting_structure": "a measured one from the Crystallography Open Database"}, "notes_on_the_results": {"notes": ["Band gap (LC-ωPBE): 6.48 eV, indirect, from Γ to the zone-boundary point k = (0, 1, 0). The least direct gap is 6.62 eV, at Γ. Spin–orbit coupling, which is left out, may narrow this gap. In our tests on 257 tellurides, pooled over methods from PBE and r²SCAN to hybrids and G₀W₀, it took 0.2 eV off the gap in the median, and up to 0.6. r²SCAN+rVV10's own gap is 1.84 eV, and its least direct gap is 1.90 eV. Here k is in the reciprocal axes of the conventional cell."]}, "run_times": {"this_calculation": ["LC-ωPBE single point (12 atoms, 24 k-points): 2.4 min on 16 vCPUs (Intel Xeon).", "The DFT code, double-range-separated hybrid single point with band energies (12 atoms, 24 k-points, bands at 3 k-points): 4.0 min on 16 vCPUs (Intel Xeon).", "Together these used 1.7 vCPU-hours."]}}